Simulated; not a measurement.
{"formula": "CuInTe2", "space_group": "I-42d", "property": "the elastic constants, and the bulk, shear and Young's moduli", "method": {"name": "small strains, starting from the crystal as relaxed in SCAN", "program": "VASP 6.6.1", "run_in": "SCAN", "as_run": ["VASP strained the relaxed crystal, in SCAN."], "in_general": "The cell is strained slightly along each independent direction, its atoms are relaxed, and the elastic constants are read from the stresses, in the ground state's own method and magnetic order. The moduli are Hill's means for a dense polycrystal at 0 K. They say how a perfect crystal gives at first, and nothing of when it yields or breaks. Our DFT code, VASP or ABINIT gives the forces and stresses, and our own scripts fit the constants to them. Outside our DFT code they also relax the atoms, and they correct VASP's stress for its cutoff."}, "notes": ["VASP strained the relaxed crystal, in SCAN."], "structure": {"cell": {"a": 6.209, "c": 12.382}, "sites": [["Cu", "4a", 0, 0, 0], ["In", "4b", 0, 0, 0.5], ["Te", "8d", 0.2136, 0.25, 0.125]], "relaxed_in": "SCAN", "starting_structure": "a measured one from the Crystallography Open Database"}, "values": {"bulk_modulus_in_GPa": 49, "shear_modulus_in_GPa": 22, "Young's_modulus_in_GPa": 58}, "notes_on_the_results": {"notes": ["Elastic constants in GPa (atoms relaxed under strains of about 1%, x along a and y in the plane of a and b): C₁₁ = 68.0, C₁₂ = 40.1, C₁₃ = 39.6, C₃₃ = 67.0, C₄₄ = 30.2, C₆₆ = 30.7.", "A polycrystal, by Hill's mean: bulk modulus 49.1 GPa, shear modulus 22.2 GPa, Young's modulus 57.9 GPa, Poisson's ratio 0.30."]}, "run_times": {"this_calculation": ["The learned potential PET-OMat, finite-difference Hessian to precondition DFT's relaxation, 4 runs (8 atoms): 9 to 11 s each on 4 vCPUs (AMD EPYC), summing to 39 s.", "VASP, SCAN relaxation in a fixed cell for the elastic constants, 4 runs (8 atoms, 11×11×11 k-mesh): from 21 min (3 steps) to 50 min (5 steps) on 32 vCPUs, summing to 2.3 h.", "Together these used 72 vCPU-hours."]}}